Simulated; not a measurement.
{"formula": "Sc5As2Se2", "space_group": "Cmce", "property": "orbital make-up of the electronic states", "method": {"name": "r²SCAN, with Löwdin's projections of the states", "program": "our DFT code", "known_error": "In our tests on 61 crystals, our DFT code and VASP agreed within 0.05 eV on a centre and 1 point on a share nine times in ten, but another choice of orbitals often changes a share by 10 to 60% of itself, and typically moves a centre by 0.1 eV, or by 0.3 for an early metal's d and 0.7 for a metal's p."}, "notes": ["Our DFT code projects the states on free atoms' orbitals, made orthogonal by Löwdin's method, and our own script averages over energy, so counts and shares are approximate.", "A shell's centre is the mean energy of the middle 80% of its filled states, over all its element's atoms, and its marks are the means around their 10% and 90% points. Its count includes its share of the bonds, so a formally empty shell has one too.", "Energies are from the Fermi level, and states are counted down to −17 eV. A shell may have gaps between its marks, so its centre is a mean and needn't be a level. Weight in a distant band can pull a mark far out, and the centre too.", "Densities of states are of both spins, and are converged to about 5%, except beside narrow peaks and in dips. Those at the Fermi level are averaged over about 0.1 eV, so beside a steep edge they take in its tail.", "The rest of the states lies in shells that aren't named, such as most elements' outer s, or in no orbital, as between the atoms. Most metals' empty p shells aren't projected on, so their neighbours' counts and shares take in part of that weight.", "The d shell of Sc is wide enough to take in part of the neighbours' states, so its weight in the filled states and at the Fermi level can be too high.", "These states are calculated without spin–orbit coupling, which would split Se 4p."], "caution": "The crystal's structure or ground state is in some doubt; see the notes after the results.", "structure": {"cell": {"a": 13.522, "b": 7.227, "c": 7.246}, "sites": [["Sc", "4a", 0, 0, 0], ["Sc", "16g", 0.1325, 0.1553, 0.3452], ["As", "8f", 0, 0.1481, 0.6461], ["Se", "8d", 0.2002, 0, 0]], "relaxed_in": "r²SCAN", "starting_structure": "a calculated one from the Alexandria database"}, "values": {"filled_shells": {"Sc 3d": {"electrons_per_atom": 2.0, "centre_eV": -2.42, "lower_mark_eV": -7.5, "upper_mark_eV": -0.2}, "As 4s": {"electrons_per_atom": 1.5, "centre_eV": -11.92, "lower_mark_eV": -12.7, "upper_mark_eV": -10.2}, "As 4p": {"electrons_per_atom": 4.0, "centre_eV": -3.92, "lower_mark_eV": -5.8, "upper_mark_eV": -2.3}, "Se 4p": {"electrons_per_atom": 4.7, "centre_eV": -5.05, "lower_mark_eV": -6.3, "upper_mark_eV": -3.6}}, "states_at_the_fermi_level_per_eV_per_atom": 0.59, "mean_states_per_eV_per_atom_in_ranges_from_the_fermi_level": {"−1.5 to 0 eV": 0.38, "−0.3 to 0 eV": 0.61, "0 to 0.3 eV": 0.6, "0 to 1.5 eV": 0.8}, "shares_at_the_fermi_level_percent": {"Sc 3d": 87, "As 4p": 3, "Se 4p": 1, "the rest": 9}, "states_at_the_fermi_level_per_eV_per_atom_of_its_element": {"Sc 3d": 0.92, "As 4s": 0.008, "As 4p": 0.07, "Se 4p": 0.037}}, "ground_state": {"method": "r²SCAN", "program": "our DFT code", "energy_above_hull_meV_per_atom": 132, "magnetic_order": "antiferromagnetic"}, "notes_on_the_results": {"notes": ["Within 1.5 eV of the Fermi level the density of states, per eV and atom and averaged over about 0.1 eV, is highest (1.00) at −0.40 eV. Unaveraged, it is under 0.002, as in a gap or a very light band, from about −1.02 to −0.82 eV.", "The remaining notes are on the crystal's structure and ground state.", "DFT often gives a metal weak moments that the real one lacks, so this one's may not be real."]}, "run_times": {"this_property": ["Our DFT code, r²SCAN single point with density of states (36 atoms, 75 k-points, 405-point k-mesh for the density of states, spin-polarised): 4.2 min on 16 vCPUs (AMD EPYC)."]}}